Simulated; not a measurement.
{"formula": "Nb2Ni9Pd", "space_group": "P4/mmm", "property": "altermagnetism and spin splitting", "method": {"name": "r²SCAN", "program": "dft", "known_error": "Its classing of a given order agreed with a second analysis for all 137 antiferromagnets in our tests, so it is as sure as the calculated order and structure."}, "caution": "The crystal's structure or ground state is in some doubt; see the notes after the results.", "structure": {"cell": {"a": 3.629, "c": 10.859}, "sites": [["Nb", "2g", 0, 0, 0.3263], ["Ni", "1c", 0.5, 0.5, 0], ["Ni", "2e", 0, 0.5, 0.5], ["Ni", "2h", 0.5, 0.5, 0.3364], ["Ni", "4i", 0, 0.5, 0.1699], ["Pd", "1a", 0, 0, 0]], "relaxed_in": "r²SCAN", "starting_structure": "a calculated one from the Alexandria database"}, "values": {"is_altermagnet": false, "largest_spin_moment_within_a_sphere_μB": 0.6}, "ground_state": {"method": "r²SCAN", "program": "dft", "energy_above_hull_meV_per_atom": 84, "magnetic_order": "antiferromagnetic"}, "notes_on_the_results": {"notes": ["In the calculated order, spins are opposed in half of the Ni1–Ni1 pairs at 3.63 Å and in all at 5.13 Å. An element's sites are numbered as they come in the structure. The real crystal's pattern can be another.", "It isn't an altermagnet, since a translation takes one spin's atoms to the other's, which makes the two spins' bands the same at every k-point. None of the orders that were searched is one.", "The remaining notes are on the crystal's structure and ground state.", "Only some starts reach its moments, and DFT often gives such a metal moments that the real one lacks, so this one's may not be real."]}}